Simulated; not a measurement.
{"formula": "LaScGa4", "space_group": "P6/mmm", "property": "relaxed structure and formation energy", "method": {"name": "r²SCAN", "program": "dft", "known_error": "On alloys and other crystals with few anions or none in our tests, it missed measured formation enthalpies by 0.05 eV per atom and volumes by 1.5% on average. Its competing phases and elements may have used any of our builds. Put on one zero, their energies agreed within 0.13 meV per atom in nine of ten, but about one magnetic run in fifty ended in another state."}, "notes": ["DFT took every step of the relaxation. No distortion of lower symmetry was looked for, except any that an order of spins or orbitals brings, so the crystal may be unstable against one.", "The hull is built from a list of measured and predicted phases of these elements, in the same method. Most of those were relaxed by a learned potential and then loosely by DFT, which in a few left the potential's cell as it was.", "In our tests the cohesive energies of 22 transition metals missed by 0.4 eV per atom on average, and a compound carries its elements' errors in proportion.", "The states at the Fermi level are averaged over about 0.1 eV.", "The formation energy is relative to double hcp La, hcp Sc (ferromagnetic in r²SCAN, unlike the real metal; the moments lower that metal by about 40 meV per Sc atom) and α-Ga.", "Our list of phases has no other structure of this formula, so none was compared."], "caution": "Some of these results are doubtful; see the notes after them.", "values": {"formation_energy_eV_per_atom": -0.673, "energy_above_hull_meV_per_atom": 49, "cohesive_energy_eV_per_atom": 3.89, "band_gap_eV": 0.0, "states_at_fermi_level_per_eV_per_atom": 0.57, "unenhanced_sommerfeld_coefficient_mJ_per_K2_per_mol_of_atoms": 1.33, "density_g_per_cm3": 6.31, "volume_Å3_per_atom": 20.29, "magnetic_order": "none", "dimensions_of_bonding": 3, "is_polar": false, "nearest_neighbours_Å": {"Ga–Ga": 2.52, "Sc–Ga": 2.98, "La–Ga": 3.28}, "neighbours": {"La": "12 Ga at 3.28 Å and 2 Sc at 3.69 Å", "Sc": "12 Ga at 2.98 Å and 2 La at 3.69 Å", "Ga": "4 Ga (3 at 2.52 and 1 at 3.17 Å), 3 Sc at 2.98 Å and 3 La at 3.28 Å"}, "lowest_mixture_of_other_formulas": [{"formula": "LaGa2", "space_group": "P6/mmm", "share_of_atoms": 0.5, "formation_energy_eV_per_atom": -0.819, "structure_is_from": "the Materials Project"}, {"formula": "ScGa2", "space_group": "Imma", "share_of_atoms": 0.5, "formation_energy_eV_per_atom": -0.624, "structure_is_from": "the Materials Project"}], "energy_above_that_mixture_meV_per_atom": 49, "lower_form_from_a_second_start": {"space_group": "P6/mmm", "cell": {"a": 4.193, "c": 8.314}, "sites": [["La", "1a", 0, 0, 0], ["Sc", "1b", 0, 0, 0.5], ["Ga", "4h", "1/3", "2/3", 0.2748]]}}, "structure": {"cell": {"a": 4.363, "c": 7.384}, "sites": [["La", "1a", 0, 0, 0], ["Sc", "1b", 0, 0, 0.5], ["Ga", "4h", "1/3", "2/3", 0.2854]], "relaxed_in": "r²SCAN", "before_relaxation": {"source": "a calculated one from the Alexandria database", "space_group": "P6/mmm", "cell": {"a": 4.449, "c": 7.181}, "sites": [["La", "1a", 0, 0, 0], ["Sc", "1b", 0, 0, 0.5], ["Ga", "4h", "1/3", "2/3", 0.2861]]}}, "notes_on_the_results": {"notes": ["Started from a learned potential's guess instead, DFT relaxes the crystal into another form, with space group P6/mmm and 21.09 Å³ per atom, which is 18 meV per atom lower, and which the energy above the hull doesn't count.", "Neighbours in that form: La has 12 Ga at 3.33 Å. Sc has 12 Ga at 3.06 Å. Ga has 3 Ga at 2.42 Å, 3 Sc at 3.06 Å and 3 La at 3.33 Å.", "The other values and the later notes are of the crystal, and not of that form.", "No lower state came from starting with parallel or opposed spins."]}, "run_times": {"relaxation_and_ground_state": ["The learned potential PET-MAD, first guess at the structure, which DFT may not use (6 atoms): 9 s on 4 vCPUs (AMD EPYC).", "r²SCAN single point, 20 runs: from 5 s (6 atoms, 405 k-points, light settings) to 15 s (12 atoms, 243 k-points, spin-polarised, light settings) on 4 vCPUs (AMD EPYC), summing to 3.0 min.", "r²SCAN single point, 3 runs (12 atoms, spin-polarised, light settings): from 9 s (300 k-points) to 9 s (256 k-points) on 16 vCPUs (AMD EPYC), summing to 27 s.", "r²SCAN relaxation, 3 runs (6 atoms): from 9 s (144 k-points, 4 steps) to 14 s (405 k-points, 7 steps) on 4 vCPUs (AMD EPYC), summing to 35 s.", "r²SCAN single point with band energies (6 atoms, 486 k-points, bands at 155 k-points): 15 s on 4 vCPUs (AMD EPYC).", "Together these used 23 vCPU-minutes."]}}